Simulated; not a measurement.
{"formula": "RbLiGeF6", "space_group": "P312", "property": "refractive index and optical absorption", "method": {"name": "r²SCAN by independent particles, moved to HSE06's gap, without excitons, local fields, phonons or spin–orbit coupling", "program": "dft", "known_error": "In our tests on 54 crystals with direct gaps over 1.2 eV, it missed the refractive index measured below the gap by 3% on average, while Abbe numbers were about a quarter too high, and absorption near the edge was often only half the measured."}, "notes": ["The onsets rest on HSE06's gap, which is too narrow in such halides, and leave out excitons, which lower a real edge and so take back part of that error. In our tests on five, that gap lay from 1.5 eV under the measured edge of absorption to 0.3 above it.", "The remaining notes are on the crystal's structure and ground state.", "The gap of a halide in r²SCAN is typically 25 to 35% too narrow, by our tests."], "values": {"refractive_index_at_long_wavelengths": 1.37, "electronic_permittivity": 1.88, "refractive_index_at_589_nm": 1.37, "refractive_index_at_589_nm_by_polarisation": {"across c": 1.37, "along c": 1.38}, "birefringence_at_long_wavelengths": 0.002, "birefringence_at_589_nm": 0.002, "abbe_number": 110, "onset_of_direct_absorption_at_1_per_μm_eV": 9.1, "onset_above_band_gap_eV": 0.39, "onset_of_direct_absorption_at_10_per_μm_eV": 9.48, "direct_absorption_at_589_nm_per_μm": 0, "efficiency_of_an_ideal_solar_cell_0.5_μm_thick_by_direct_absorption_percent": 0.0}, "structure": {"cell": {"a": 5.131, "c": 6.08}, "sites": [["Rb", "1a", 0, 0, 0], ["Li", "1d", "1/3", "2/3", 0.5], ["Ge", "1f", "2/3", "1/3", 0.5], ["F", "6l", 0.3921, 0.0325, 0.6701]], "relaxed_in": "r²SCAN", "starting_structure": "a calculated one from the Alexandria database"}, "ground_state": {"method": "r²SCAN", "program": "dft", "energy_above_hull_meV_per_atom": 14, "magnetic_order": "none"}, "notes_on_the_results": {"notes": ["Every transition is moved up by 1.43 eV, which makes the least direct gap 8.76 eV, as in HSE06. The band gap in HSE06 is 8.71 eV, and without phonons nothing is absorbed between the two.", "The transition across r²SCAN's least direct gap, at Γ, is weak: its Kane energy 2|p|²/m is 0.03 eV, as a mean over polarisations (0.05 across c and 0.00 along c). That is summed over the 2 transitions within about 0.03 eV of the lowest. The first transition at that point whose mean Kane energy is 1 eV or more lies 0.35 eV higher.", "Direct absorption that is under 1 per μm, but can still matter in a thick piece, begins at the least direct gap of 8.76 eV.", "Some polarisation reaches 1 per μm at 8.98 eV, and at 9.11 eV all of them do, a spread of 0.13 eV. By axis, it is first reached at 9.11 eV across c and 8.98 eV along c.", "Up to 16 eV, the mean ε₂, smoothed by 0.1 eV, has peaks of 1.1 at 10.7 eV, 1.7 at 13.4 eV, 1.6 at 14.7 eV and 1.4 at 15.8 eV."]}, "run_times": {"this_property": ["HSE06 single point with band energies (9 atoms, 48 k-points, bands at 3 k-points): 8 s on 16 vCPUs (AMD EPYC).", "r²SCAN single point with independent-particle optics (9 atoms, 150 k-points, 75-point k-mesh for the optics, 68 bands, k·p interpolation between the k-points): 35 s on 4 vCPUs (Intel Xeon).", "r²SCAN single point with independent-particle optics (9 atoms, 150 k-points, 1 k-point for the optics, 22 empty bands): 20 s on 4 vCPUs (Intel Xeon).", "Together these used 5.8 vCPU-minutes."]}}